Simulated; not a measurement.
{"formula": "Tb2Au2In", "space_group": "P4/mbm", "property": "phonon-limited electrical resistivity", "method": {"name": "Harmonic phonons and their coupling to the electrons by linear response in r²SCAN, without spin–orbit coupling, and then the Boltzmann equation, whose result our own script scales to the converged plasma energy", "program": "our DFT code", "known_error": "In our tests it gave 0.35 to 1.6 times the measured resistivities of 37 compounds, and typically 0.85 times, but no crystal in those tests has 4f moments."}, "notes": ["The mesh of phonons stands for a supercell 13 Å wide. The electrons' smearing of 0.4 eV, with which the phonons were calculated, can hide a weak charge-density wave. For the sums over the Fermi surface, the phonons and their coupling were interpolated onto a much denser mesh.", "The resistivity that is given without an axis is the inverse of the conductivity's mean over directions, the mean free path is a mean too, and the plasma energy a root mean square.", "The 4f moments of Tb, which would scatter the carriers too, are left out. Spin–orbit coupling is left out, which may matter with Au.", "In our tests on 20 superconductors, λ in r²SCAN was typically 1.5 times the value inferred from experiment.", "The remaining notes are on the crystal's structure and ground state.", "Tb is calculated as trivalent, with its 4f electrons held in the core, so their moment and levels are left out. Its PAW file is pslibrary's, regenerated with an added f projector that was set by agreement with VASP.", "The ground state's values with spin–orbit coupling are our DFT code's without it, plus the changes that VASP finds in r²SCAN, since our DFT code can't add it with our PAW files that hold 4f electrons in the core."], "caution": "Some of these results are doubtful; see the notes after them.", "structure": {"cell": {"a": 7.932, "c": 3.724}, "sites": [["Tb", "4g", 0.17, 0.67, 0], ["Au", "4h", 0.3718, 0.8718, 0.5], ["In", "2b", 0, 0, 0.5]], "relaxed_in": "r²SCAN", "starting_structure": "a calculated one from the Materials Project"}, "values": {"resistivity_300K_microohm_cm": 52, "resistivity_by_axis_300K_microohm_cm": {"a": 76, "c": 32}, "resistivity_rise_300K_percent_per_K": 0.34, "resistivity_77K_microohm_cm": 12, "resistivity_of_8nm_wire_along_best_of_three_axes_300K_microohm_cm": 38, "current_weighted_mean_free_path_300K_nm": 3.9, "drude_lifetime_300K_fs": 6.4, "electronic_thermal_conductivity_by_wiedemann_franz_300K_W_per_m_K": 14, "plasma_energy_eV": 3.8, "plasma_energy_by_axis_eV": {"a": 2.9, "c": 5.2}, "root_mean_square_fermi_speed_1e6_m_per_s": 0.44, "states_of_both_spins_at_fermi_level_per_eV_per_atom": 0.69, "electron_phonon_coupling_lambda": 0.59, "transport_electron_phonon_coupling": 0.73, "phonon_energy_below_which_half_of_the_transport_coupling_lies_meV": 6.9, "phonon_energy_below_which_half_of_the_resistivity_at_77K_lies_meV": 6.3}, "ground_state": {"method": "r²SCAN", "program": "our DFT code", "energy_above_hull_meV_per_atom": 0, "magnetic_order_without_4f_moments": "none"}, "notes_on_the_results": {"notes": ["The density of states is averaged over much less than 0.1 eV, and a mean over that range differs from it.", "In μΩ cm, the resistivity is 1207 times the transport coupling, λ_tr, over the square of the plasma energy in eV, times 0.99 for how fully 300 K excites the phonons, and times 0.88 for the rest: the current favours the states that scatter least, and the bands change within kT of the Fermi level. The rise with temperature and the value at 77 K are by Ziman's formula, which at 77 K lay 10 to 80% above the full Boltzmann equation in our tests.", "The wire is a square one along c, the best of three directions at right angles, whose walls scatter every electron diffusely. Wires in other directions may differ: in our two tests on cubic metals, they gave up to 7% more in NiAl, and about twice as much in ReO₃.", "The mean free path isn't scaled to the converged plasma energy, and its convergence with the mesh for the Fermi surface wasn't checked. With an eighth of the points on the mesh for the Fermi surface, the resistivity comes out within 1%, and the wire's differs by under 1%. The density of states on the mesh for the Fermi surface is 5% below the converged one, so λ is probably about as much too low. The figure that is given for the states at the Fermi level is the converged one, and not the mesh's. There were 2 runs, in which the phonons' mesh, the k-points and the Fermi surface's mesh stood for supercells of the following widths. At 11, 34 and 90 Å, the softest phonons depended much on their interpolation, and λ was 0.58. The run at 13, 27 and 108 Å gave this result. At q = (0.5, 0, 0) and q = (0.5, 0, 0.5) in the reciprocal axes of the cell that is given, where a distortion would double the primitive cell, the phonons are merely interpolated, so an instability there could be missed."]}, "run_times": {"this_property": ["Our DFT code, r²SCAN single point, 2 runs (10 atoms): 9 s (54 k-points) and 22 s (400 k-points) on 4 vCPUs (Intel Xeon).", "Our DFT code, r²SCAN relaxation (10 atoms, 160 k-points, 4 steps): 10 s on 16 vCPUs (Intel Xeon).", "Our DFT code, r²SCAN DFPT electron–phonon coupling with its ground state, Boltzmann resistivity and Eliashberg equations, 2 runs (10 atoms): 37 min (162 k-points, 6-point q-mesh, 3,072-point fine k- and q-mesh) and 38 min (64 k-points, 8-point q-mesh, 4,096-point fine k- and q-mesh) on 60 vCPUs (Intel Xeon).", "Together these used 75 vCPU-hours."]}}